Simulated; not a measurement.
{"material": "amorphous SiO₂/largely crystalline HfO₂ with an oxide layer of 75% Ag and 25% Be", "family": "dipole layers between amorphous silica and largely crystalline hafnia", "design": {"dopant": "Be", "codopant": "Ag", "share": 75}, "added_cations_1e14_per_cm2": {"Ag": 5.44, "Be": 1.81}, "method": "Learned potentials made this structure. NEP89 quenched the two films, and PET-MAD relaxed them, and then, with every mass set to 25 u, melted the middle of the stack at 5000 K, held it at 3200 K for 4.5 ps, cooled it to 1400 K in 9 ps and then to 100 K, and relaxed it. r²SCAN at 500 eV (PAW, Γ point, dipole correction) then relaxed it for up to 12 steps, towards 0.12 eV/Å. Atoms tagged 0 stayed where the potentials put them, and those tagged 2 moved as one body. The undoped stacks' and crystalline oxides' values were calculated beforehand in the DFT code, with the same PAW files. A threshold shift is the vacuum step of a blank, which is the same stack with a layer of HfO₂, less this stack's.", "check_against_measurements": "This method missed its check: for six elements, differences between mean shifts were 0.32 V off, where 0.25 was allowed and predicting no change gives 0.44. That supports a large change's direction, and not its size. The other quantities are unchecked. No measured shift was compared for Ag. No measured shift was compared for Be.", "limits": "There is no silicon channel, gate metal or fixed charge, and the layer was put at the interface by hand. The potentials have no explicit long-range electrostatics. PET-MAD's energies favour large dipoles more than r²SCAN's do, so it probably exaggerates differences between layers. The slab's free faces can set its gap. The melt's height is fixed by an assumed volume for each oxide, which the added thickness mostly repeats.", "note": "This is one small glass. Its step scatters from glass to glass by 0.6 to 1.2 V, depending on the layer, so only the mean of many is a prediction. A state's shares are as the DFT code divides it among the atoms, and another division would give other shares.", "zero_of_the_shifts": "The blank only adds HfO₂ to HfO₂, which should shift nothing, yet its vacuum step lies 0.26 ± 0.05 V from that of the stack with no layer, for an unknown cause. So the zero of these shifts is unsure by about that much, and those from the blank were mostly more negative than the measured ones.", "threshold_shift_of_all_cells_V": {"mean": -0.872, "standard_error": 0.078, "cells": 122, "mean_from_the_stack_with_no_layer": -0.612}, "r2SCAN": {"vacuum_step_hafnia_less_silica_eV": -1.108, "slab_gap_eV": 2.149, "highest_filled_state_shares": {"O": 0.43, "Si": 0.02, "Hf": 0.01, "Ag": 0.54, "Be": 0.0}, "lowest_empty_state_shares": {"O": 0.41, "Si": 0.03, "Hf": 0.05, "Ag": 0.51, "Be": 0.01}, "threshold_shift_V": -1.278, "largest_force_left_eV_per_angstrom": 0.959, "dopants": {"Ag": {"effective_coordination_number": 3.53, "oxygen_bond_angstrom": 2.354, "share_of_its_oxygens_on_Si": 0.73, "share_of_its_oxygens_on_Hf": 0.6}, "Be": {"effective_coordination_number": 2.99, "oxygen_bond_angstrom": 1.551, "share_of_its_oxygens_on_Si": 0.33, "share_of_its_oxygens_on_Hf": 0.83}}, "Si_O_Si_bridges": 40, "oxygens_on_one_Si": 16, "O_O_bonds": 0}, "structure_from_the_learned_potentials": {"cell_angstrom": [10.5, 10.5, 28.0], "elements": "O Si Si Si O O O Si O O O Si Si O Si O Si Si Si O Si O O Si O O O Si Si O O O O O Si O O Si O O Si O O O O Si O O Si O O O O Si O Si O O O Si Si O O Si O O O O O O O O Hf O O Hf O O O O Hf O O Hf Hf O Hf O O O Hf O Hf O O O O O Hf O Hf O O O Hf O O Hf O O Hf Hf O O Hf O O O O Hf Hf O O O O Hf O Hf O O Hf O O O Hf O O O Hf O Hf O O Hf Ag Ag O Ag O Ag Be Ag O O Ag O Be", "tags": "1110001111100100011011100101100111000101100000110010101100000111001000012121221112122112221111122121211122121111212222112211112222121122222211211111111111111", "positions_angstrom": [[2.924, 4.472, 12.148], [3.898, 5.133, 11.057], [6.354, 7.434, 9.048], [1.159, 3.825, 5.86], [6.919, 7.622, 5.876], [6.469, 1.469, 6.097], [10.025, 4.141, 9.797], [8.872, 3.489, 10.784], [1.704, 9.403, 10.315], [7.733, 0.118, 10.974], [6.658, 9.051, 13.691], [8.874, 3.632, 6.185], [10.361, 4.846, 8.36], [1.061, 0.931, 15.067], [3.841, 4.795, 5.664], [1.033, 4.197, 7.446], [7.846, 0.888, 6.774], [7.204, 1.077, 9.82], [4.701, 9.998, 9.813], [4.77, 3.497, 5.265], [6.873, 5.684, 11.641], [10.39, 0.743, 10.265], [3.788, 9.509, 17.893], [8.081, 8.376, 6.759], [1.217, 0.791, 8.097], [8.138, 4.68, 11.606], [1.856, 8.238, 7.277], [4.833, 5.56, 17.219], [0.784, 10.3, 9.321], [8.982, 2.022, 6.479], [10.392, 9.069, 8.729], [3.534, 6.725, 10.963], [5.53, 8.619, 9.694], [7.271, 3.453, 17.203], [2.26, 1.358, 6.994], [3.602, 4.779, 7.263], [3.718, 9.927, 8.487], [0.125, 1.272, 11.773], [2.317, 4.683, 5.071], [7.698, 2.634, 10.057], [0.009, 7.423, 13.715], [7.567, 8.204, 8.319], [1.594, 2.268, 5.845], [10.159, 4.002, 5.234], [4.715, 6.122, 5.342], [6.066, 3.047, 6.148], [10.412, 0.053, 12.854], [5.566, 0.877, 9.715], [0.318, 7.854, 7.753], [0.245, 6.421, 8.526], [1.168, 7.35, 12.638], [8.157, 9.908, 6.218], [9.995, 3.97, 16.596], [4.162, 3.597, 8.205], [9.625, 2.555, 11.897], [7.623, 7.79, 13.778], [7.372, 3.883, 5.623], [3.384, 2.216, 7.806], [7.768, 0.681, 8.36], [3.17, 9.232, 7.111], [5.41, 7.195, 6.352], [3.944, 4.192, 9.703], [6.944, 6.526, 10.247], [0.939, 10.168, 14.091], [5.585, 6.609, 7.867], [2.811, 0.039, 6.217], [4.056, 9.836, 11.288], [9.612, 7.793, 6.632], [8.996, 4.578, 7.508], [4.389, 8.449, 6.42], [5.712, 3.369, 7.72], [5.436, 4.92, 11.665], [4.208, 0.014, 22.5], [4.582, 4.513, 16.008], [5.68, 0.015, 21.115], [5.509, 10.465, 18.508], [2.916, 8.772, 22.872], [8.201, 7.014, 20.921], [5.89, 0.202, 16.586], [3.668, 6.722, 17.188], [2.21, 3.099, 13.339], [8.204, 3.514, 20.922], [6.903, 6.511, 13.025], [4.208, 3.515, 22.503], [6.792, 5.268, 21.407], [8.887, 8.826, 18.015], [9.744, 7.659, 16.596], [5.676, 7.016, 21.113], [0.109, 1.764, 22.923], [0.109, 8.766, 22.926], [0.473, 2.132, 16.646], [6.174, 6.517, 17.262], [8.691, 4.092, 18.289], [4.2, 1.498, 18.833], [0.23, 8.773, 14.751], [2.955, 0.016, 20.914], [5.356, 8.764, 22.928], [9.014, 0.95, 16.552], [9.46, 3.514, 22.503], [1.088, 7.386, 17.177], [1.542, 5.269, 21.401], [9.732, 2.349, 18.566], [4.557, 4.722, 18.582], [7.243, 1.076, 18.726], [1.546, 1.767, 21.4], [0.424, 7.018, 21.11], [6.469, 8.784, 19.281], [6.796, 1.765, 21.408], [2.418, 2.963, 16.956], [7.266, 5.241, 19.356], [7.481, 7.089, 18.701], [2.33, 6.969, 18.624], [5.68, 3.516, 21.116], [1.816, 5.143, 19.217], [1.544, 8.767, 21.398], [0.429, 0.017, 21.109], [0.107, 5.266, 22.926], [5.354, 5.266, 22.929], [0.675, 0.297, 17.729], [3.151, 3.336, 18.872], [9.458, 7.016, 22.503], [8.206, 0.009, 20.922], [2.398, 9.581, 13.565], [9.039, 6.168, 17.734], [3.633, 2.578, 14.539], [9.144, 0.376, 18.565], [2.953, 3.517, 20.919], [9.463, 0.013, 22.502], [8.167, 5.268, 22.876], [8.169, 1.767, 22.878], [2.643, 8.419, 11.696], [2.913, 5.271, 22.872], [9.092, 7.774, 12.952], [0.865, 3.71, 14.575], [6.794, 8.766, 21.406], [2.949, 7.025, 20.917], [0.428, 3.518, 21.11], [2.917, 1.768, 22.871], [4.205, 7.017, 22.501], [5.357, 1.765, 22.929], [2.37, 0.072, 18.806], [1.724, 1.917, 19.385], [8.167, 8.765, 22.879], [7.2, 1.706, 16.298], [3.006, 8.682, 15.837], [5.875, 8.494, 15.955], [1.634, 1.745, 12.04], [5.596, 3.677, 13.681], [10.369, 6.251, 14.846], [7.296, 0.926, 12.865], [0.019, 4.729, 15.316], [8.857, 8.716, 10.776], [6.959, 2.153, 14.469], [8.102, 7.614, 15.323], [4.768, 10.33, 13.692], [1.646, 8.77, 19.368], [3.566, 3.354, 15.868]]}, "structure_after_r2SCAN": {"cell_angstrom": [10.5, 10.5, 28.0], "elements": "O Si Si Si O O O Si O O O Si Si O Si O Si Si Si O Si O O Si O O O Si Si O O O O O Si O O Si O O Si O O O O Si O O Si O O O O Si O Si O O O Si Si O O Si O O O O O O O O Hf O O Hf O O O O Hf O O Hf Hf O Hf O O O Hf O Hf O O O O O Hf O Hf O O O Hf O O Hf O O Hf Hf O O Hf O O O O Hf Hf O O O O Hf O Hf O O Hf O O O Hf O O O Hf O Hf O O Hf Ag Ag O Ag O Ag Be Ag O O Ag O Be", "tags": "1110001111100100011011100101100111000101100000110010101100000111001000012121221112122112221111122121211122121111212222112211112222121122222211211111111111111", "positions_angstrom": [[2.907, 4.449, 12.101], [3.905, 5.127, 11.039], [6.341, 7.449, 9.044], [1.159, 3.825, 5.86], [6.919, 7.622, 5.876], [6.469, 1.469, 6.097], [10.029, 4.158, 9.796], [8.852, 3.524, 10.764], [1.713, 9.483, 10.288], [7.703, 0.154, 10.956], [6.742, 9.126, 13.438], [8.874, 3.632, 6.185], [10.361, 4.846, 8.36], [1.208, 1.025, 14.809], [3.841, 4.795, 5.664], [1.033, 4.197, 7.446], [7.846, 0.888, 6.774], [7.197, 1.116, 9.808], [4.725, 10.045, 9.786], [4.77, 3.497, 5.265], [6.862, 5.712, 11.644], [10.294, 0.758, 10.174], [3.97, 9.77, 17.375], [8.081, 8.376, 6.759], [1.217, 0.791, 8.097], [8.13, 4.717, 11.582], [1.856, 8.238, 7.277], [4.894, 5.764, 16.793], [0.752, 10.319, 9.3], [8.982, 2.022, 6.479], [10.392, 9.069, 8.729], [3.578, 6.714, 10.904], [5.543, 8.66, 9.669], [7.474, 3.646, 17.002], [2.26, 1.358, 6.994], [3.602, 4.779, 7.263], [3.718, 9.927, 8.487], [0.087, 1.306, 11.657], [2.317, 4.683, 5.071], [7.682, 2.675, 10.03], [0.036, 7.452, 13.516], [7.567, 8.204, 8.319], [1.594, 2.268, 5.845], [10.159, 4.002, 5.234], [4.715, 6.122, 5.342], [6.066, 3.047, 6.148], [10.383, 0.097, 12.737], [5.56, 0.936, 9.67], [0.318, 7.854, 7.753], [0.245, 6.421, 8.526], [1.202, 7.377, 12.45], [8.157, 9.908, 6.218], [10.157, 4.115, 16.461], [4.162, 3.597, 8.205], [9.619, 2.588, 11.854], [7.693, 7.86, 13.648], [7.372, 3.883, 5.623], [3.384, 2.216, 7.806], [7.768, 0.681, 8.36], [3.17, 9.232, 7.111], [5.41, 7.195, 6.352], [3.956, 4.173, 9.701], [6.908, 6.548, 10.249], [0.962, 10.222, 13.919], [5.585, 6.609, 7.867], [2.811, 0.039, 6.217], [4.098, 9.896, 11.271], [9.612, 7.793, 6.632], [8.996, 4.578, 7.508], [4.389, 8.449, 6.42], [5.712, 3.369, 7.72], [5.436, 4.921, 11.664], [4.333, 0.178, 22.042], [4.799, 4.352, 15.988], [5.805, 0.179, 20.657], [5.664, 10.702, 18.045], [3.04, 8.935, 22.414], [8.326, 7.177, 20.463], [6.037, 0.557, 16.127], [3.732, 6.863, 16.386], [2.206, 3.009, 13.21], [8.329, 3.678, 20.464], [6.915, 6.547, 13.018], [4.333, 3.678, 22.045], [6.917, 5.431, 20.949], [9.053, 8.953, 17.758], [9.943, 7.758, 16.393], [5.8, 7.179, 20.655], [0.234, 1.928, 22.465], [0.234, 8.93, 22.468], [0.564, 2.262, 16.426], [6.237, 6.675, 16.843], [8.864, 4.241, 18.13], [4.465, 1.795, 18.458], [0.276, 8.818, 14.547], [3.08, 0.179, 20.457], [5.481, 8.927, 22.47], [9.176, 1.1, 16.252], [9.585, 3.678, 22.046], [1.267, 7.4, 16.882], [1.667, 5.433, 20.943], [9.887, 2.43, 18.314], [4.268, 5.455, 18.314], [7.378, 1.264, 18.373], [1.67, 1.93, 20.942], [0.549, 7.182, 20.652], [6.565, 8.974, 18.818], [6.92, 1.928, 20.95], [2.562, 3.018, 16.594], [7.263, 5.411, 18.944], [7.547, 7.244, 18.272], [2.644, 6.963, 18.21], [5.805, 3.679, 20.658], [1.799, 5.279, 18.81], [1.669, 8.931, 20.941], [0.554, 0.18, 20.652], [0.232, 5.43, 22.468], [5.478, 5.43, 22.471], [0.769, 0.364, 17.424], [3.342, 3.495, 18.437], [9.583, 7.179, 22.045], [8.331, 0.172, 20.465], [2.405, 9.618, 13.364], [9.174, 6.289, 17.506], [3.785, 2.532, 14.265], [9.268, 0.486, 18.285], [3.078, 3.681, 20.461], [9.588, 0.176, 22.044], [8.292, 5.431, 22.419], [8.294, 1.931, 22.42], [2.693, 8.444, 11.585], [3.038, 5.435, 22.414], [9.122, 7.779, 12.762], [0.881, 3.692, 14.423], [6.919, 8.929, 20.948], [3.074, 7.188, 20.459], [0.553, 3.681, 20.653], [3.042, 1.932, 22.414], [4.33, 7.181, 22.043], [5.482, 1.928, 22.471], [2.524, 0.163, 18.353], [1.924, 2.091, 18.908], [8.292, 8.928, 22.421], [7.44, 1.991, 15.967], [3.122, 8.423, 15.096], [5.852, 8.744, 15.614], [1.62, 1.75, 11.827], [5.741, 3.162, 13.23], [10.427, 6.286, 14.64], [7.457, 0.806, 13.015], [0.095, 4.798, 15.134], [8.788, 8.76, 10.656], [7.653, 2.615, 14.168], [8.22, 7.787, 15.177], [4.789, 10.715, 13.567], [1.935, 8.848, 18.92], [3.757, 3.288, 15.608]]}, "run_times": ["melt and quench of 2 cells with the learned potential PET-MAD, 64 runs (157 atoms): 2,013 to 5,368 s each on 4 vCPUs (AMD EPYC, Intel Xeon).", "r²SCAN relaxation, 124 runs (157 atoms): 107 to 749 s each on 16 vCPUs (AMD EPYC, Intel Xeon).", "HSE06 single point, 4 runs (157 atoms): 592 to 692 s each on 16 vCPUs (AMD EPYC)."]}